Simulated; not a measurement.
{"formula": "NbMnCo4", "space_group": "F-43m", "property": "optical response and colour of a metal", "method": {"name": "r²SCAN", "program": "dft", "known_error": "In our tests on 21 metals, its reflectance near 633 nm missed the measured one by 4 percentage points in the median, but by 19 to 28 in copper, TiN and AuAl₂, and in an earlier test by 38 in VN."}, "notes": ["The spectrum is that of independent particles, without local fields or spin–orbit coupling. The free electrons' damping isn't calculated, but taken as 0.1 eV. The transitions between bands are smeared by 0.1 eV, and their lifetimes, which would smooth peaks and dips, are left out.", "A reflectance is a flat surface's at normal incidence, and the colour is that of its mirror reflection in daylight. They and ε are means over polarisations. The film is free-standing and has that mean ε, and the sunlight is AM1.5G. The sphere is far smaller than the wavelength, and a value for a range is a mean over photon energy. The dip is the lowest clear local minimum from 390 to 750 nm, and its place is only rough.", "These are the figures of the magnetic order that is given, and can change much with that order. The plasma energy and colour can be far off if the moments are false.", "The lowest plasmon is taken as the first energy at which ε₁ rises through zero with an ε₂ under 2, or under 5 if that zero is sharp. The strongest peak of energy loss can lie far higher. Over 8 eV ε₁ often grazes zero, so the plasmon can be many eV wide, and another zero could have counted. Its energy hasn't been tested against measurement.", "The remaining notes are on the crystal's structure and ground state.", "r²SCAN puts the magnetic metals Cr, Fe and Co too low in energy beside many of their compounds, so one that has been made can seem unstable, most of all where that element is among its competing phases.", "r²SCAN can give a metal moments that are too large, or that the real one lacks, and can choose the wrong order."], "structure": {"cell": {"a": 6.674}, "sites": [["Nb", "4a", 0, 0, 0], ["Mn", "4c", 0.25, 0.25, 0.25], ["Co", "16e", 0.6244, 0.6244, 0.6244]], "relaxed_in": "r²SCAN", "starting_structure": "a calculated one from the Open Quantum Materials Database"}, "values": {"unscreened_plasma_energy_of_free_electrons_eV": 3.53, "lowest_plasmon_eV": 9.58, "interband_onset_eV": null, "reflectance_percent": {"450 nm": 55, "550 nm": 56, "633 nm": 60, "650 nm": 60}, "permittivity_at_633_nm": {"ε1": -2.0, "ε2": 27}, "dip_in_reflectance": {"wavelength_nm": 490, "reflectance_percent": 54}, "interband_ε2": {"0.5 eV": 84, "0.75 eV": 69, "1 eV": 55, "1.25 eV": 43, "1.5 eV": 32, "2 eV": 26, "3 eV": 22, "5 eV": 9.2}, "plasmonic_quality_−ε1/ε2_at_633_nm": 0.07, "colour_CIELAB": {"L*": 80, "a*": 2, "b*": 2, "C*": 3}, "sunlight_absorbed_by_an_opaque_piece_percent": 38, "daylight_through_a_10_nm_film_percent": 19, "absorption_of_a_small_sphere_in_water_um2_per_um3": {"400 to 700 nm": 11, "700 to 1350 nm": 3.9}, "mean_interband_ε2_from_800_to_2500_nm": 55}, "ground_state": {"method": "r²SCAN", "program": "dft", "energy_above_hull_meV_per_atom": 21, "magnetic_order": "ferrimagnetic"}, "notes_on_the_results": {"notes": ["The mean ε₁ first rises through zero at 0.42 eV, but with an ε₂ of 100 that is too damped to count as a plasmon. The lowest zero that is sharp, or has little loss, is the plasmon at 9.58 eV.", "The mean ε₂ of the transitions between bands is already over 1 at 0.3 eV, the lowest energy that is looked at, so no onset is given. A clear window, in which it stays under 1 just above the plasmon, is looked for only where the plasmon lies under 5 eV.", "The absorption of a small sphere of it in water has no strong, clear peak between 0.5 and 5 eV, but rises to 53 μm² per μm³ by 5 eV. The sphere's plasmon needs ε₁ near −3.5 and a small ε₂."]}, "run_times": {"this_property": ["r²SCAN single point with independent-particle optics (6 atoms, 11×11×11 k-mesh, 55 empty bands, k·p interpolation between the k-points, spin-polarised): 7.4 min on 4 vCPUs (AMD EPYC)."]}}